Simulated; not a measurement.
{"film": "amorphous Si₄O₅N₂", "guest": "Ge", "charge": "0", "method": "Plane-wave PAW DFT in our DFT code, at Γ, in fixed periodic cells with one added atom of the guest. Many starts were proposed by a learned potential, and r²SCAN found every structure here, with a cutoff of 330 eV, coarse grids and a held total spin. Energies are single points at those structures, with a free spin and the program's search for lower electronic states, in r²SCAN, r²SCAN+rVV10 and PBEsol at 570 eV, and in HSE06 and DD-PBE0 at 510 eV. (The cutoffs are smooth, and the program's warnings quote their upper ends, 10% higher.) Another method may prefer another site, spin or path than r²SCAN's. DD-PBE0 is PBE0 with 1/ε∞ of exact exchange, here 0.39. A full shell with a wide gap was tested for a magnetic state only in r²SCAN. There is no spin–orbit coupling, and no thermal or zero-point term. A cell's highest filled and lowest empty Kohn–Sham levels are given where they lie at the guest, shifted for its images, which can put them outside the gap.", "cells": "The film is modelled by 6 periodic cells, with no surface, which were chosen from 32 for a low energy, a wide gap and few dangling bonds. First learned NEP potentials quenched them from the melt at a median rate of about 4 K/ps and a chosen density, with springs against gas molecules, and the learned PET-MAD-S 1.6 annealed those. r²SCAN, in an earlier build of our DFT code, then aged each by keeping whichever of over 100 local disturbances lowered it, and r²SCAN+rVV10 relaxed it to zero stress. This record uses 2 of them.", "check_against_measurements": "This film and charge haven't been checked. In the method's main check, which it missed, singly charged ions' barriers in SiO₂ and As₂Se₃ were about a quarter too low. Six looser comparisons were from 56% too low to 31% too high, and four disputed or doubtful measurements were missed by factors of 2 to 9.", "known_errors": "Cells' barriers scatter by a median 21% of their mean. A missed chain leaves a barrier too high, and a missed site too low. Searched twice as hard from another seed, 11 barriers under 2.8 eV moved by a mean of 7% (37% at worst). Higher ones are usually too high: 11 moved by a mean of 12% (39% at worst), mostly downwards. The RPA, at r²SCAN's structures, differed from 113 full shells' barriers by a mean of 4%, and VASP's r²SCAN from 14 barriers by 1%. In cells four times as large, 9 barriers at charge +1 moved by a mean of 1.4%, and 3 other saddles weren't found again. Real films have rarer and deeper traps, and other defects, than a few small cells do.", "film_alone": {"atoms_in_a_cell": {"N": 20, "O": 50, "Si": 40}, "density_g_per_cm3": 2.5, "r²SCAN_permittivity_at_Γ_as_a_median_of_three_cells": {"static": 4.71, "optical": 2.55}, "gap_at_Γ_eV": {"r²SCAN": 4.7, "r²SCAN+rVV10": 4.6, "PBEsol": 4.09, "HSE06": 5.65, "DD-PBE0": 7.7}}, "definitions": "A cell's barrier is the highest top on the lowest chain of hops found that takes the guest from its lowest site to a site at least 10 Å away, and counts from the lowest site. The search, in r²SCAN, pulled the guest from the low sites in many directions, ran elastic bands between some of them, converged the saddles that mattered, and relaxed to both sides of each. The other methods were run only at the first site and r²SCAN's one or two highest tops, so they can miss their own highest. It's that atom's own barrier, with no field and no other defect. The charge is the whole cell's, and the barrier has no correction for its images. The film's strain energy is that of its atoms as they stand, with the guest taken away, over the untouched film. Its lasting change compares the last site with the first, each emptied and relaxed. Two of the film's atoms count as bonded up to 0.33 Å over their covalent radii's sum, unless both are Si, Ge, B or P and they share two or more N, O or C neighbours. A bond is listed as broken or made only if their distance also changes by over 0.5 Å, and a metal's contacts with metals, Si or Ge aren't listed.", "this_charge's_mean_energy_over_the_stablest_at_mid-gap_eV": {"r²SCAN": 0.0, "HSE06": 0.0}, "mean_barrier_eV": {"r²SCAN": 3.54, "r²SCAN+rVV10": 3.51, "PBEsol": 3.04, "HSE06": 3.57, "DD-PBE0": 3.72}, "methods_spread_percent_of_r²SCAN's": 19, "methods_agree_on_the_cells'_order": true, "rates": {"about": "log₁₀ of the rate a second of such a move, from each method's mean barrier, with an assumed prefactor of 10¹³ a second, no field, and the film and the charge unchanged. An error of 0.2 eV is 1.5 powers of ten at 400 °C.", "100 °C": {"r²SCAN": -34.8, "r²SCAN+rVV10": -34.4, "PBEsol": -28.1, "HSE06": -35.2, "DD-PBE0": -37.2, "r²SCAN's_slowest_and_fastest_cells": [-38.3, -31.3]}, "400 °C": {"r²SCAN": -13.5, "r²SCAN+rVV10": -13.3, "PBEsol": -9.8, "HSE06": -13.7, "DD-PBE0": -14.9, "r²SCAN's_slowest_and_fastest_cells": [-15.5, -11.6]}}, "by_cell": {"cell 1": {"search": "12 paths that a learned potential proposed, 341 pulls (52 of them drawing together atoms of the film that had lost a bond) and 18 bands met 115 sites and 39 converged saddles, in 12,555 force calls, of which the last 7,468 gained little or nothing.", "barrier_eV": {"r²SCAN": 3.28, "r²SCAN+rVV10": 3.26, "PBEsol": 2.82, "HSE06": 3.31, "DD-PBE0": 3.35}, "r²SCAN": {"lowest_site": {"film's_bonds_changed": {"broken": {"Si–N": 1}}, "neighbours_Å": "N 1.88, Si 2.46", "guest's_Bader_charge_e": 0.78, "cell's_moment_μB": 0, "highest_filled_level": {"over_the_film's_valence_edge_eV": 1.35, "share_on_the_guest": 0.42}, "lowest_empty_level": {"over_the_film's_valence_edge_eV": 3.52, "share_on_the_guest": 0.65}, "film's_strain_energy_eV": 3.56, "atoms_within_3.6_Å_of_the_guest_xyz": "N -1.15 0.93 1.16; Si -2.09 -1.17 -0.56; Si -1.20 0.51 2.83; O -0.30 -0.77 3.09; Si -2.87 0.78 1.19; O -3.31 -0.12 -0.10; N -0.28 -0.14 -3.33; O 2.38 -0.60 -2.32; O -2.33 -2.42 0.48"}, "highest_top": {"distance_from_the_lowest_site_Å": 10.7, "film's_bonds_changed_since_then": {"made": {"Si–N": 1}}, "neighbours_Å": "N 2.17, O 2.19, Si 2.62", "guest's_Bader_charge_e": 0.34, "cell's_moment_μB": 0, "highest_filled_level": {"over_the_film's_valence_edge_eV": 2.58, "share_on_the_guest": 0.44}, "lowest_empty_level": {"over_the_film's_valence_edge_eV": 4.38, "share_on_the_guest": 0.33}, "film's_strain_energy_eV": 1.79, "atoms_within_3.6_Å_of_the_guest_xyz": "N 1.90 -0.67 -0.82; O 0.21 2.07 0.66; Si 2.37 -0.40 1.03; O -0.19 -2.26 -1.46; Si -0.57 2.57 -0.77; O -2.47 -0.87 -0.95; Si 0.74 1.81 2.18; Si 1.46 -2.22 -1.48; Si -1.62 -1.74 -2.05; N 1.97 0.65 2.39; O -1.76 2.11 -1.86; N 0.73 2.65 -1.86"}, "hops": [{"top_eV": 2.84, "neighbours_at_the_top_Å": "N 2.13, Si 2.40", "next_site_eV": 2.04, "neighbours_there_Å": "N 1.95, Si 2.38", "guest_moves_Å": 2.7, "film's_largest_move_Å": 1.6, "lesser_sites_passed": 1}, {"top_eV": 2.97, "neighbours_at_the_top_Å": "O 1.98, N 2.19, Si 2.40", "next_site_eV": 2.34, "neighbours_there_Å": "O 1.87, Si 2.45", "guest_moves_Å": 1.4, "film's_largest_move_Å": 1.5}, {"top_eV": 2.77, "neighbours_at_the_top_Å": "O 1.78, Si 2.46", "next_site_eV": 1.67, "neighbours_there_Å": "N 1.96, Si 2.38", "guest_moves_Å": 3.7, "film's_largest_move_Å": 1.4, "lesser_sites_passed": 1}, {"top_eV": 2.72, "neighbours_at_the_top_Å": "N 2.35", "next_site_eV": 1.52, "neighbours_there_Å": "N 1.96, Si 2.38", "guest_moves_Å": 1.9, "film's_largest_move_Å": 0.9}, {"top_eV": 2.24, "neighbours_at_the_top_Å": "none (the nearest is O at 2.49)", "next_site_eV": 1.89, "neighbours_there_Å": "O 2.03, Si 2.40", "guest_moves_Å": 2.2, "film's_largest_move_Å": 0.7, "lesser_sites_passed": 1}, {"top_eV": 3.28, "neighbours_at_the_top_Å": "N 2.17, O 2.19, Si 2.62", "next_site_eV": 2.51, "neighbours_there_Å": "N 1.93, Si 2.36, O 2.41", "guest_moves_Å": 2.8, "film's_largest_move_Å": 0.9}], "film's_bonds_changed_at_the_end": {"broken": {"Si–N": 1}, "made": {"Si–N": 1}}, "lasting_change_in_the_film_eV": 0.0}}, "cell 2": {"search": "12 paths that a learned potential proposed, 338 pulls (16 of them drawing together atoms of the film that had lost a bond) and 24 bands met 92 sites and 33 converged saddles, in 11,684 force calls, of which the last 7,434 gained little or nothing.", "barrier_eV": {"r²SCAN": 3.8, "r²SCAN+rVV10": 3.76, "PBEsol": 3.26, "HSE06": 3.83, "DD-PBE0": 4.08}, "r²SCAN": {"lowest_site": {"film's_bonds_changed": {"broken": {"Si–N": 1}}, "neighbours_Å": "N 1.88, Si 2.40", "guest's_Bader_charge_e": 0.7, "cell's_moment_μB": 0, "highest_filled_level": {"over_the_film's_valence_edge_eV": 0.88, "share_on_the_guest": 0.45}, "lowest_empty_level": {"over_the_film's_valence_edge_eV": 2.94, "share_on_the_guest": 0.59}, "film's_strain_energy_eV": 2.76, "atoms_within_3.6_Å_of_the_guest_xyz": "N -1.31 0.36 -1.30; Si 1.37 1.96 0.22; O 1.97 1.35 1.61; Si -2.45 -0.94 -1.25; O -2.60 -1.40 0.30; O 2.78 -0.95 0.61; O -0.67 -3.00 0.10; Si -1.33 1.61 -2.46; O -0.74 1.95 2.65; O 0.63 3.30 0.76; Si 2.94 0.10 1.84; O -0.84 -0.57 3.36; O -1.95 2.90 0.54; O 2.53 2.39 -0.81"}, "highest_top": {"distance_from_the_lowest_site_Å": 5.8, "film's_bonds_changed_since_then": {"made": {"Si–N": 1}}, "neighbours_Å": "O 2.10, Si 2.36, O 2.46", "guest's_Bader_charge_e": 0.45, "cell's_moment_μB": 0.0, "guest's_Hirshfeld_moment_μB": 0.01, "highest_filled_level": {"over_the_film's_valence_edge_eV": 1.81, "share_on_the_guest": 0.41}, "lowest_empty_level": {"over_the_film's_valence_edge_eV": 3.2, "share_on_the_guest": 0.63}, "film's_strain_energy_eV": 2.38, "atoms_within_3.6_Å_of_the_guest_xyz": "O -0.57 -1.34 -1.51; Si -0.64 -1.52 1.69; O -0.05 1.77 1.70; O -2.21 -1.12 1.13; N 0.33 -2.80 0.41; O 1.46 2.39 -0.67; Si -0.79 -0.42 -2.86; Si 0.80 2.82 0.75; O -0.41 -0.46 3.01; O 3.03 0.63 0.22; Si 0.09 -2.86 -1.24; O -2.00 0.58 -2.45; Si -0.80 1.07 3.02; O 0.51 0.40 -3.30; O 2.15 -1.76 1.98; Si 2.87 1.68 -1.03"}, "hops": [{"top_eV": 2.27, "neighbours_at_the_top_Å": "N 1.71, Si 2.41, Si 2.42", "next_site_eV": 0.32, "neighbours_there_Å": "N 1.90, Si 2.38", "guest_moves_Å": 0.6, "film's_largest_move_Å": 1.6}, {"top_eV": 3.72, "neighbours_at_the_top_Å": "N 2.27, O 2.41", "next_site_eV": 2.76, "neighbours_there_Å": "N 2.12, O 2.27, Si 2.35, O 2.43", "guest_moves_Å": 4.4, "film's_largest_move_Å": 1.0, "lesser_sites_passed": 1}, {"top_eV": 3.8, "neighbours_at_the_top_Å": "O 2.10, Si 2.36, O 2.46", "next_site_eV": 3.1, "neighbours_there_Å": "O 2.03, O 2.28, Si 2.38", "guest_moves_Å": 2.3, "film's_largest_move_Å": 0.4}, {"top_eV": 3.4, "top_is": "the highest point of a pull or a band, as no saddle converged", "neighbours_at_the_top_Å": "O 2.24", "next_site_eV": 3.08, "neighbours_there_Å": "O 2.15, Si 2.46", "guest_moves_Å": 1.4, "film's_largest_move_Å": 0.5}, {"top_eV": 3.3, "neighbours_at_the_top_Å": "none (the nearest is O at 2.51)", "next_site_eV": 2.01, "neighbours_there_Å": "O 1.82, Si 2.44, O 2.46", "guest_moves_Å": 1.7, "film's_largest_move_Å": 0.8, "lesser_sites_passed": 1}, {"top_eV": 3.49, "top_is": "the highest point of a pull or a band, as no saddle converged", "neighbours_at_the_top_Å": "O 2.13, Si 2.28", "next_site_eV": 2.87, "neighbours_there_Å": "O 2.01, Si 2.27, N 2.47", "guest_moves_Å": 2.6, "film's_largest_move_Å": 0.8}], "film's_bonds_changed_at_the_end": {"broken": {"Si–O": 1}, "made": {"Si–N": 1}}, "lasting_change_in_the_film_eV": 0.0}}}, "run_times": ["further relaxations at one charge, in r²SCAN at the searches' cutoff, in our DFT code, 2 runs (111 atoms): 968 to 1,512 s each on 8 vCPUs (AMD EPYC, Intel Xeon).", "a stretch of the search for hops, in r²SCAN at the searches' cutoff, in our DFT code, 6 runs (111 atoms): 3,581 to 7,428 s each on 16 vCPUs (AMD EPYC, AMD EPYC 9755, Intel Xeon).", "searches for saddles and their ends with a learned potential, and not DFT, 4 runs (111 atoms): 241 to 540 s each on one shared H100.", "saddles from proposed paths, in r²SCAN at the searches' cutoff, in our DFT code, 2 runs (111 atoms): 3,523 to 8,067 s each on 8 vCPUs (Intel Xeon).", "bands that could complete a lower chain, in r²SCAN at the searches' cutoff, in our DFT code, 2 runs (111 atoms): 63 to 68 s each on one H100.", "single points in r²SCAN, with the search for lower states, in our DFT code, 6 runs (110 to 111 atoms): 163 to 1,065 s each on 8 vCPUs (AMD EPYC 9755, Intel Xeon).", "single points in r²SCAN, then r²SCAN+rVV10, then PBEsol, with the search for lower states, in our DFT code, 5 runs (111 atoms): 148 to 756 s each on 8 vCPUs (AMD EPYC, AMD EPYC 9755, Intel Xeon).", "single points in HSE06, then DD-PBE0, with the search for lower states, in our DFT code, 5 runs (111 atoms): 27 to 39 s each on one H100.", "relaxations of the film with the guest taken out, in r²SCAN at the searches' cutoff, in our DFT code, 2 runs (110 atoms): 166 to 707 s each on 4 vCPUs (AMD EPYC 9755, Intel Xeon)."]}